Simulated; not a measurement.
{"formula": "Ba2BiScO6", "space_group": "Fm-3m", "property": "phonon spectrum", "method": {"name": "harmonic phonons by finite displacements in r²SCAN", "program": "The DFT code for the forces and phonopy 4.13 for the interpolation, with our own scripts for the force constants and sums", "known_error": "In our tests of r²SCAN on insulators without moments, the highest optical frequency at Γ, without any longitudinal shift, was typically 1.3% from the measured one (91 crystals) and the entropy at 298 K 1.2% (62), with nine in ten within about 6 and 4%, but one soft polar mode was 30% too low."}, "notes": ["The force constants are from frozen waves at 6 distinct wavevectors, on a superlattice that is at least 16 Å across.", "The LO–TO splitting is from Born charges and ε∞ found by perturbation theory with r²SCAN.", "The sums over the modes are given whether or not the crystal survives to each temperature, and leave out anharmonicity and thermal expansion.", "An instability between the calculated wavevectors could be missed, as could a weak one to a uniform strain.", "The Debye temperature is that of a Debye spectrum with the same mean frequency, and can lie far from the usual one, which rests on the sound waves.", "The dispersion's lines are in the reciprocal axes of the conventional cell, and run from Γ up to the wave that doubles the primitive cell. A point with * is interpolated, which is least sure for the lowest branches, and can make a real mode imaginary. At ζ = 0 the longitudinal modes have their shift for that direction.", "The vibrations are calculated without spin–orbit coupling, which can shift them with such heavy atoms.", "The remaining notes are on the crystal's structure and ground state.", "The gap in r²SCAN is typically 20 to 30% too narrow, by our tests."], "values": {"has_imaginary_modes": false, "highest_frequency_cm-1": 713, "optical_frequencies_at_gamma_cm-1": [35, 35, 35, 105, 105, 105, 112, 112, 112, 212, 212, 212, 231, 231, 231, 302, 302, 302, 338, 338, 338, 498, 498, 549, 549, 549, 713], "frequencies_at_zone_boundary_cm-1": {"L": [82, 82, 88, 88, 95, 96, 129, 129, 145, 153, 153, 162, 170, 231, 231, 263, 272, 272, 291, 291, 305, 305, 375, 400, 498, 498, 546, 546, 686, 708], "X": [83, 85, 85, 89, 89, 89, 115, 115, 132, 138, 217, 217, 232, 232, 232, 238, 238, 247, 271, 271, 337, 337, 384, 417, 501, 545, 547, 547, 658, 708]}, "dispersion_cm-1": {"(ζ, 0, 0)": {"ζ = 0": [0, 0, 0, 35, 35, 35, 105, 105, 105, 112, 112, 134, 212, 212, 212, 231, 231, 296, 302, 302, 338, 338, 338, 385, 498, 498, 549, 549, 672, 713], "ζ = 1/2": [61, 61, 68, 95, 97, 97, 99, 114, 114, 138, 138, 154, 226, 226, 231, 237, 237, 254, 293, 293, 336, 336, 362, 401, 499, 516, 548, 548, 666, 711], "ζ = 1": [83, 85, 85, 89, 89, 89, 115, 115, 132, 138, 217, 217, 232, 232, 232, 238, 238, 247, 271, 271, 337, 337, 384, 417, 501, 545, 547, 547, 658, 708]}, "(ζ, ζ, 0)": {"ζ = 0": [0, 0, 0, 35, 35, 35, 105, 105, 105, 112, 112, 134, 212, 212, 212, 231, 231, 296, 302, 302, 338, 338, 338, 385, 498, 498, 549, 549, 672, 713], "ζ = 1/2": [74, 76, 87, 95, 96, 106, 121, 130, 135, 151, 153, 153, 196, 238, 244, 244, 249, 281, 284, 291, 311, 316, 385, 399, 497, 512, 546, 547, 678, 709], "ζ = 1": [83, 85, 85, 89, 89, 89, 115, 115, 132, 138, 217, 217, 232, 232, 232, 238, 238, 247, 271, 271, 337, 337, 384, 417, 501, 545, 547, 547, 658, 708]}, "(ζ, ζ, ζ)": {"ζ = 0": [0, 0, 0, 35, 35, 35, 105, 105, 105, 112, 112, 134, 212, 212, 212, 231, 231, 296, 302, 302, 338, 338, 338, 385, 498, 498, 549, 549, 672, 713], "ζ = 1/4*": [54, 54, 91, 91, 97, 99, 99, 106, 106, 124, 124, 131, 199, 226, 226, 249, 249, 283, 289, 289, 330, 330, 356, 394, 500, 500, 546, 546, 679, 711], "ζ = 1/2": [82, 82, 88, 88, 95, 96, 129, 129, 145, 153, 153, 162, 170, 231, 231, 263, 272, 272, 291, 291, 305, 305, 375, 400, 498, 498, 546, 546, 686, 708]}}, "density_of_states": {"bin_width_cm-1": 40, "percent_of_modes": [0, 4, 20, 12, 4, 10, 11, 9, 4, 4, 2, 0, 5, 8, 0, 0, 3, 4]}, "mean_frequency_cm-1": 276, "mean_frequency_by_element_cm-1": {"Ba": 99, "Bi": 171, "Sc": 279, "O": 353}, "debye_temperature_of_the_mean_frequency_K": 530, "widest_gap_cm-1": 109, "branch_groups": [{"branches": 24, "range_cm-1": [0, 417], "kinetic_energy_percent": {"O": 51, "Ba": 25, "Sc": 12, "Bi": 12}}, {"branches": 4, "range_cm-1": [497, 549], "kinetic_energy_percent": {"O": 98}}, {"branches": 1, "range_cm-1": [658, 686], "kinetic_energy_percent": {"O": 95}}, {"branches": 1, "range_cm-1": [706, 713], "kinetic_energy_percent": {"O": 98}}], "zero_point_energy_meV_per_atom": 51.4, "vibrational_free_energy_meV_per_atom": {"50 K": 51, "100 K": 49, "200 K": 35, "298 K": 13, "600 K": -94, "1000 K": -293}, "vibrational_entropy_J_per_K_mol_atoms": {"50 K": 2.2, "100 K": 7.7, "200 K": 17.8, "298 K": 25.6, "600 K": 41.3, "1000 K": 53.7}, "isochoric_heat_capacity_J_per_K_mol_atoms": {"50 K": 4.9, "100 K": 11.1, "200 K": 17.9, "298 K": 20.9, "600 K": 23.7, "1000 K": 24.5}, "isochoric_specific_heat_at_298_K_J_per_g_K": 0.335, "mean_on_site_force_constant_N_per_m": {"Ba": 93, "Bi": 497, "Sc": 226, "O": 148}, "rms_displacement_along_one_axis_at_298_K_Å": {"Ba": 0.082, "Bi": 0.051, "Sc": 0.062, "O": 0.102}, "rms_displacement_along_one_axis_at_0_K_Å": {"Ba": 0.037, "Bi": 0.025, "Sc": 0.039, "O": 0.064}}, "structure": {"cell": {"a": 8.383}, "sites": [["Ba", "8c", 0.25, 0.25, 0.25], ["Bi", "4a", 0, 0, 0], ["Sc", "4b", 0.5, 0.5, 0.5], ["O", "24e", 0.2499, 0, 0]], "relaxed_in": "r²SCAN", "starting_structure": "a calculated one, made by putting other elements into a structure from the Materials Project or the Crystallography Open Database and relaxing it with the learned potential PET-OMat"}, "ground_state": {"method": "r²SCAN", "program": "dft", "energy_above_hull_meV_per_atom": 0, "magnetic_order": "none"}, "notes_on_the_results": {"notes": ["The optical frequencies at Γ are without the shift of the longitudinal modes, which takes none above the highest.", "The zone's boundary is listed only where a wave doubles the cell. The softest mode there has 76% of its kinetic energy on Ba and 20% on Bi, and moves the atoms mostly across the wavevector. Ba moves furthest.", "The remaining notes are on the crystal's structure and ground state.", "The crystal's relaxation began in space group R-3 with 10 atoms in the primitive cell, and ended within 0.03 Å of the higher symmetry of space group Fm-3m."]}, "run_times": {"this_property": ["r²SCAN single point (10 atoms, 256 k-points): 14 s on 4 vCPUs (AMD EPYC).", "r²SCAN single point, 24 runs: from 10 s (10 atoms, 256 k-points) to 47 s (40 atoms, 64 k-points) on 16 vCPUs (AMD EPYC), summing to 12 min.", "r²SCAN DFPT permittivity and Born charges with their ground state (10 atoms, 5×5×5 k-mesh, further k-points of its own for the field's response): 14 s on 16 vCPUs (AMD EPYC).", "phonopy, phonon spectrum and thermal properties from given force constants (10 atoms): 3 s on 4 vCPUs (AMD EPYC).", "phonopy, phonon density of states from given force constants (10 atoms): 2 s on 4 vCPUs (AMD EPYC).", "phonopy, phonon dispersion from given force constants (10 atoms): 2 s on 4 vCPUs (AMD EPYC).", "Together these used 3.2 vCPU-hours."]}}